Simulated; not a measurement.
{"film": "amorphous Ga₂O₃", "defect": "an oxygen vacancy", "method": "Plane-wave PAW DFT in VASP 6.6.1, with the potentials In_d, Ga_d_GW, Zn, O and H, at 450 eV, in a periodic amorphous cell of about 72 metal atoms, made self-consistent at the one k-point (¼, ¼, ¼). Each run begins with a rough one in PBEsol, which in a charged cell gives a BRMIX warning, as it starts from neutral atoms. Every run is a single point at a structure that r²SCAN relaxed in our DFT code, in a cell that a learned potential had quenched. A defect's structure is a minimum from a search about one site. It needn't be the lowest there, nor its charge the stable one. The cell has one defect for about 100 O, and a uniform background cancels any charge. Its O are matched to the perfect film's by the least movement, which also names any vacant site, and a distance from the defect is from the nearest of that site and its H. r²SCAN and LAK are meta-GGAs, and HSE06 is a screened hybrid. A quadrupole coupling, as NMR sees it, is C_Q = eQV_zz/h, where V_zz is the largest principal value in size of the electric field gradient at the nucleus, with the atoms at rest and no spin. η is that tensor's asymmetry, from 0 to 1, and near 1 the sign of C_Q means little. Q is 2.85783 for ²H, −25.58 for ¹⁷O, 772 for ¹¹⁵In, 107 for ⁷¹Ga and 122 for ⁶⁷Zn, in mb (Pyykkö, Mol. Phys. 116, 1328, 2018), the last good to 8%. The cores are frozen, so their polarisation is left out. The atoms described are any H, any hydroxyl's O, the nearest metal to any H on metal and, where electrons are trapped, the nearby metal or pair of metals whose spheres gain most s electrons in r²SCAN. Beside an H, those must also match the metals that hold the electrons in our DFT code. If that leaves no O or no metal, the most changed one is added, which is that within 4 Å whose 1s level the defect moves most, up or down. In, Ga and Zn count as bonded to O within 2.65, 2.35 and 2.5 Å, and to H within 2.45, 2.2 and 2.25, and H to O within 1.3.", "film's_making": "The film is modelled by 8 cubic, periodic and stoichiometric cells of 180 atoms, with no surface and no hydrogen of their own. A learned potential cooled each from a melt, at 10 K/ps from 1,900 to 700 K, at no pressure. r²SCAN relaxed the cells to zero pressure, though a cube keeps a shear stress of about 1 GPa, and aged them: it put a vacancy (neutral, and +2) or a proton at each O, or a hydride beside each metal atom, relaxed, undid that and relaxed again, and kept any form that was over 0.04 eV lower with no O–O or metal–metal bond. A wider search can still find lower ones. A sputtered or ALD film isn't made so, and its structure may differ.", "known_errors": "Against PySCF's r²SCAN with all electrons in 11 small molecules, the gradients at In, Ga and Zn were on average 10 to 12% too small with the usual potentials, and 2 to 4% with semicore ones, which free the next s and p shells. With either they were about 4% too small at O, and 3% too large at H. In four cells of amorphous InGaZnO₄, semicore potentials raised In's by 10%, Ga's by 9% and Zn's by 4%. No value here is corrected for that. In five defects' cells with the usual potentials, a cutoff of 600 eV or four k-points moved an element's in r²SCAN by under 1% on average. No larger cell was tried, and no second code has repeated a film.", "lab_check": "Against seven measured couplings of Zn, Ga and O in crystalline oxides and hydroxides, r²SCAN's median miss was 20%, which misses our bar of 15%, LAK's 20% and HSE06's 18%. r²SCAN's were 20 to 26% too small at three Ga, 43% at the one Zn, and up to 17% too large at three O. With semicore potentials, which we tried afterwards, its median miss was 18%. We found none at In or H, or in a film.", "series": "Quadrupole couplings: oxygen vacancies in amorphous Ga₂O₃", "cell": {"name": "cell 3, site 144", "atoms_with_no_defect": "Ga72 O108", "side_Å": 12.74, "film's_density_g/cm³": 5.26}, "charge": "0", "metals_about_the_vacant_site_in_the_perfect_film": "Ga3", "atoms_within_4_Å_of_the_defect_or_described_below,_by_their_numbers_in_this_cell,_xyz_in_Å": "the vacant site: 0.00 0.00 0.00; Ga 41: 1.11 -1.02 0.69; Ga 58: -0.79 0.18 1.68; O 127: 2.08 -1.29 -0.88; O 150: 2.31 0.02 1.74; O 159: -2.97 -0.43 -0.52; Ga 25: -2.40 0.64 -1.81; O 126: -0.90 0.89 -2.89; O 123: 2.25 1.09 -1.96; O 103: 0.77 -2.84 1.23; Ga 18: 0.91 0.48 -3.04; O 153: 0.06 -0.79 3.14; O 89: -1.47 -2.82 -0.64; O 87: 0.00 1.60 2.83; O 97: -2.64 0.46 2.02; O 155: 2.16 2.50 0.76; O 113: -0.80 3.16 0.93; O 88: 0.80 -1.36 -3.28; Ga 67: 2.35 2.67 -1.01; O 72: -2.92 2.18 -0.91; Ga 16: 1.54 0.45 3.45; Ga 56: 3.64 -0.17 -1.24; O 149: 0.74 3.40 -1.66; Ga 29: 1.80 -2.61 -2.23; Ga 10: -3.57 1.42 0.71; Ga 62: -3.22 -2.21 -0.26; Ga 20: -0.88 3.77 -0.79; Ga 44: -0.88 -3.78 0.83; Ga 60: 0.93 3.27 2.06", "about_this_form": ["The film doesn't go back once this defect is undone, so its changes include a lasting rearrangement."], "nuclei": [{"nucleus": "¹⁷O of atom 153", "is": "the most changed O within 4 Å", "neighbours_(and_how_many_O_each_metal_has)": "Ga at 1.77 Å (4 O), Ga at 1.94 Å (3 O), Ga at 1.95 Å (6 O)", "from_the_defect_Å": 3.23, "in_the_perfect_film": "Ga at 1.83 Å (4 O), Ga at 1.99 Å (5 O), Ga at 2.09 Å (5 O), Ga at 2.09 Å (5 O)", "moved_from_there_Å": 0.6, "in_the_perfect_film_in_r²SCAN": {"C_Q_MHz": -3.1, "η": 0.77}, "C_Q_MHz": {"r²SCAN": 5.03, "LAK": 4.83, "HSE06": 5.13}, "η": {"r²SCAN": 0.35, "LAK": 0.33, "HSE06": 0.39}}, {"nucleus": "⁷¹Ga of atom 58", "is": "a metal with a share of the trapped electrons", "neighbours": "O at 1.90, 1.94 and 1.99 Å; nearest metal Ga at 2.46 Å", "from_the_defect_Å": 1.87, "in_the_perfect_film": "O at 1.86, 1.86, 1.91, 2.05 and 2.09 Å; nearest metal Ga at 2.94 Å", "moved_from_there_Å": 0.61, "s_electrons_gained_in_r²SCAN": 0.17, "in_the_perfect_film_in_r²SCAN": {"C_Q_MHz": 15.5, "η": 0.53}, "C_Q_MHz": {"r²SCAN": 27.0, "LAK": -27.7, "HSE06": 27.9}, "η": {"r²SCAN": 0.95, "LAK": 0.99, "HSE06": 0.99}}, {"nucleus": "⁷¹Ga of atom 41", "is": "a metal with a share of the trapped electrons", "neighbours": "O at 1.87, 1.90 and 1.93 Å; nearest metal Ga at 2.46 Å", "from_the_defect_Å": 1.66, "in_the_perfect_film": "O at 1.88, 1.89, 1.93, 1.96 and 2.09 Å; nearest metal Ga at 2.94 Å", "moved_from_there_Å": 0.3, "s_electrons_gained_in_r²SCAN": 0.1, "in_the_perfect_film_in_r²SCAN": {"C_Q_MHz": -16.1, "η": 0.92}, "C_Q_MHz": {"r²SCAN": 14.2, "LAK": 14.4, "HSE06": 14.7}, "η": {"r²SCAN": 0.85, "LAK": 0.92, "HSE06": 0.87}}], "other_atoms_within_4_Å": {"columns": "the atom (and its neighbours), its distance from the defect in Å, C_Q in MHz in the perfect film in r²SCAN, the same here in r²SCAN, LAK and HSE06, and η here in r²SCAN", "rows": ["O 127 (Ga3, was Ga4) 2.60 3.40 6.50 6.19 6.65 0.21", "O 150 (Ga3) 2.89 5.47 5.48 5.27 5.61 0.66", "O 159 (Ga3, was Ga2) 3.04 -5.66 -5.20 -4.90 -5.39 0.88", "Ga 25 (4 O) 3.07 20.2 -21.8 -21.9 -23.0 0.33", "O 126 (Ga3) 3.15 6.07 6.45 6.10 6.61 0.48", "O 123 (Ga3) 3.18 3.86 5.33 4.99 5.51 0.87", "O 103 (Ga3) 3.19 5.32 4.78 4.51 4.88 0.32", "Ga 18 (4 O, was 5 O) 3.21 13.8 -15.9 -15.8 -16.4 0.88", "O 89 (Ga3) 3.25 4.84 4.79 4.51 4.91 0.06", "O 87 (Ga4) 3.25 2.23 -2.81 -2.72 -2.82 0.70", "O 97 (Ga3) 3.35 6.48 6.57 6.30 6.70 0.11", "O 155 (Ga3) 3.39 6.13 6.12 5.74 6.31 0.23", "O 113 (Ga3) 3.39 3.48 4.94 4.71 5.07 0.72", "O 88 (Ga3) 3.63 5.95 5.93 5.51 6.15 0.37", "Ga 67 (4 O) 3.70 17.2 17.7 17.7 18.1 0.92", "O 72 (Ga3, was Ga4) 3.76 2.34 3.75 3.54 3.90 0.61", "Ga 16 (6 O, was 5 O) 3.80 29.8 13.3 13.4 13.6 0.08", "Ga 56 (5 O) 3.85 13.2 9.2 9.2 9.4 0.78", "O 149 (Ga3) 3.85 6.58 5.98 5.62 6.15 0.17", "Ga 29 (5 O) 3.87 -27.8 -20.4 -20.5 -20.8 0.53", "Ga 10 (5 O, was 4 O) 3.91 12.7 13.1 13.1 13.3 0.25", "Ga 62 (4 O) 3.91 23.8 27.5 27.5 28.1 0.39", "Ga 20 (4 O, was 5 O) 3.95 -16.9 -22.3 -22.6 -23.3 0.36", "Ga 44 (5 O) 3.97 -20.3 -20.2 -20.2 -21.0 0.38", "Ga 60 (6 O, was 5 O) 3.97 22.3 12.9 13.0 13.2 0.40"]}, "run_times": ["r²SCAN ground state, with core levels and field gradients, in VASP, 2 runs (179 to 180 atoms): 475 to 720 s each on 16 vCPUs (AMD EPYC, Intel Xeon).", "LAK ground state, with core levels and field gradients, in VASP (179 atoms): 454 s on 16 vCPUs (Intel Xeon).", "HSE06 ground state, with core levels and field gradients, in VASP (179 atoms): 4,235 s on 16 vCPUs (AMD EPYC)."]}